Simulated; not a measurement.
{"formula": "Zr3Ti3NiAs2", "space_group": "P-62m", "property": "relaxed structure and formation energy", "method": {"name": "r²SCAN", "program": "dft", "known_error": "On compounds other than oxides and halides in our tests, it missed measured formation enthalpies by 0.06 eV per atom and volumes by 1.6% on average. Its competing phases and elements may have used any of our builds. Put on one zero, their energies agreed within 0.13 meV per atom in nine of ten, but about one magnetic run in fifty ended in another state."}, "notes": ["A learned potential took the relaxation's first steps, and DFT finished it. No distortion of lower symmetry was looked for, except any that an order of spins or orbitals brings, so the crystal may be unstable against one.", "The hull is built from a list of measured and predicted phases of these elements, in the same method. Most of those were relaxed by a learned potential and then loosely by DFT, which in a few left the potential's cell as it was.", "In our tests the cohesive energies of 22 transition metals missed by 0.4 eV per atom on average, and a compound carries its elements' errors in proportion.", "The states at the Fermi level are averaged over about 0.1 eV.", "Our list of phases has no other structure of this formula, so none was compared."], "caution": "Some of these results are doubtful; see the notes after them.", "structure": {"cell": {"a": 7.123, "c": 3.58}, "sites": [["Zr", "3f", 0.4092, 0, 0], ["Ti", "3g", 0.7603, 0, 0.5], ["Ni", "1a", 0, 0, 0], ["As", "2d", "1/3", "2/3", 0.5]], "relaxed_in": "r²SCAN", "before_relaxation": {"source": "a calculated one from the Open Quantum Materials Database", "space_group": "P-62m", "cell": {"a": 7.147, "c": 3.569}, "sites": [["Zr", "3f", 0.4091, 0, 0], ["Ti", "3g", 0.7588, 0, 0.5], ["Ni", "1a", 0, 0, 0], ["As", "2d", "1/3", "2/3", 0.5]]}}, "values": {"formation_energy_eV_per_atom": -0.848, "energy_above_hull_meV_per_atom": 0, "cohesive_energy_eV_per_atom": 5.46, "band_gap_eV": 0.0, "states_at_fermi_level_per_eV_per_atom": 0.75, "unenhanced_sommerfeld_coefficient_mJ_per_K2_per_mol_of_atoms": 1.78, "density_g_per_cm3": 6.61, "volume_Å3_per_atom": 17.48, "magnetic_order": "antiferromagnetic", "kind_of_order_is_decided_in_this_method": false, "net_moment_μB_per_formula_unit": 0.0, "dimensions_of_bonding": 3, "is_polar": false, "nearest_neighbours_Å": {"Ti–Ni": 2.47, "Ti–As": 2.77, "Zr–As": 2.8}, "neighbours": {"Zr": "4 As at 2.80 Å, 1 Ni at 2.91 Å, 6 Ti (2 at 3.08 and 4 at 3.10 Å) and 6 Zr (2 at 3.58 and 4 at 3.73 Å)", "Ti": "2 Ni at 2.47 Å (93° apart), 2 As at 2.77 Å, 2 Ti at 2.96 Å and 6 Zr (2 at 3.08 and 4 at 3.10 Å)", "Ni": "6 Ti at 2.47 Å and 3 Zr at 2.91 Å", "As": "3 Ti at 2.77 Å and 6 Zr at 2.80 Å"}, "shortest_distances_of_other_pairs_Å": {"Ni–Ni": 3.58}, "lowest_mixture_of_other_formulas": [{"formula": "ZrTiAs", "space_group": "I4/mmm", "share_of_atoms": 0.667, "formation_energy_eV_per_atom": -1.1, "structure_is_from": "the Materials Project"}, {"formula": "ZrTiNi", "space_group": "Pnma", "share_of_atoms": 0.333, "formation_energy_eV_per_atom": -0.313, "structure_is_by_analogy": true}], "energy_above_that_mixture_meV_per_atom": -11}, "notes_on_the_results": {"notes": ["Through its 4 As, Zr shares edges with 6 Zr, and corners with 8 Zr (Zr–As–Zr 135°). That count leaves out Ti and Ni.", "The formation energy is relative to ω-Zr (lower in r²SCAN than its usual form), ω-Ti (lower in r²SCAN than its usual form), ferromagnetic fcc Ni and black As (not its usual form).", "The relaxed crystal is itself among the listed phases, one from OQMD.", "The magnetic order is undecided, since the lowest states are too close to rank with confidence. Only some starts reach its moments, and DFT often gives such a metal moments that the real one lacks, so this one's may not be real."]}, "run_times": {"relaxation_and_ground_state": ["The learned potential PET-OMat, first guess at the structure, which DFT may not use (9 atoms): 8 s on 4 vCPUs (AMD EPYC).", "r²SCAN single point, 9 runs: from 11 s (9 atoms, 360 k-points, light settings) to 71 s (18 atoms, 5×5×5 k-mesh, spin-polarised, light settings) on 4 vCPUs (AMD EPYC), summing to 3.8 min.", "r²SCAN single point, 4 runs (18 atoms, spin-polarised): from 32 s to 43 s (both of those: 180 k-points, light settings) on 16 vCPUs (AMD EPYC), summing to 2.5 min.", "r²SCAN relaxation (9 atoms, 270 k-points, 6 steps): 32 s on 4 vCPUs (AMD EPYC).", "r²SCAN relaxation (18 atoms, 7×7×7 k-mesh, spin-polarised, 4 steps): 75 s on 16 vCPUs (AMD EPYC).", "r²SCAN single point with band energies (18 atoms, 7×7×7 k-mesh, bands at 80 k-points, spin-polarised): 50 s on 16 vCPUs (AMD EPYC).", "Together these used 92 vCPU-minutes."]}}